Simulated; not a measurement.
{"formula": "La2MnAuC", "space_group": "P4/mmm", "property": "magnetic ground state among collinear orders", "method": {"name": "r²SCAN", "program": "dft", "known_error": "On metals of V to Ni other than oxides and halides in our tests, it told rightly whether a magnet has a net moment or is an antiferromagnet in 82 of 96, made strong magnets' net moments 14% too large on average, and gave moments to 13 of 22 that have no magnetic order. Its competing phases and elements may have used any of our builds. Put on one zero, their energies agreed within 0.13 meV per atom in nine of ten, but about one magnetic run in fifty ended in another state."}, "notes": ["The moments are spins alone, and a site's is that within a sphere whose radius is about 0.4 of its atom's shortest bond.", "The values with spin–orbit coupling rest on a further run, with no atom moved and the spins started along c. All the others leave it out.", "Plain r²SCAN's moments in the antiferromagnetic metals that we tested were about right where the measured ones are large, but 1 to 2 μB too high where those are about 2 μB or less. Plain r²SCAN also gives moments, small or large, to many metals that have no magnetic order."], "caution": "Some of these results are doubtful; see the notes after them.", "values": {"magnetic_order": "antiferromagnetic", "kind_of_order_is_decided_in_this_method": true, "net_moment_μB_per_formula_unit": 0.0, "site_moments_μB": {"Mn": [3.07, -3.07]}, "with_spin_orbit": {"sizes_of_spin_moments_μB": {"Mn": 3.08}}, "without_it_on_the_same_k_points": {"sizes_of_spin_moments_μB": {"Mn": 3.07}}, "list_of_orders": [{"order": "the ground state's order (spins opposed in all of the Mn–Mn pairs at 3.90 Å and none at 5.37 Å)", "energy_meV_per_magnetic_atom": -119}, {"order": "spins opposed in all of the Mn–Mn pairs at 3.90 Å and 1/4 at 5.37 Å", "energy_meV_per_magnetic_atom": -91}, {"order": "spins opposed in all of the Mn–Mn pairs at 3.90 Å and all at 5.37 Å", "energy_meV_per_magnetic_atom": -90}, {"order": "spins opposed in all of the Mn–Mn pairs at 3.90 Å and half at 5.37 Å", "energy_meV_per_magnetic_atom": -58}, {"order": "parallel spins", "energy_meV_per_magnetic_atom": 0}]}, "structure": {"cell": {"a": 5.321, "c": 3.949}, "sites": [["La", "2e", 0, 0.5, 0.5], ["Mn", "1a", 0, 0, 0], ["Au", "1c", 0.5, 0.5, 0], ["C", "1b", 0, 0, 0.5]], "relaxed_in": "r²SCAN", "starting_structure": "a calculated one from the Alexandria database"}, "ground_state": {"method": "r²SCAN", "program": "dft", "energy_above_hull_meV_per_atom": 38}, "notes_on_the_results": {"notes": ["By their coarse meshes of k-points, the list's energies can be several meV off.", "Spins are opposed in all of the Mn–Mn pairs at 3.95 Å and in none at 5.32 Å. The spins form alternating (001) layers, 3.9 Å apart.", "This is the lowest state found from seven collinear starts. The list's distances and energies, per Mn, are from rougher runs with fewer k-points, on the structure relaxed from parallel spins. With the two compared states relaxed and with the full k-points, this state lies 134 meV per Mn below parallel spins. The list leaves out further states, from +49 up."]}}